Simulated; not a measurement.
{"material": "amorphous SiO₂/largely crystalline HfO₂ with an oxide layer of 50% Bi and 50% Ca", "family": "dipole layers between amorphous silica and largely crystalline hafnia", "design": {"dopant": "Ca", "codopant": "Bi", "share": 50}, "added_cations_1e14_per_cm2": {"Bi": 3.63, "Ca": 3.63}, "method": "Learned potentials made this structure. NEP89 quenched the two films, and PET-MAD relaxed them, and then, with every mass set to 25 u, melted the middle of the stack at 5000 K, held it at 3200 K for 4.5 ps, cooled it to 1400 K in 9 ps and then to 100 K, and relaxed it. r²SCAN at 500 eV (PAW, Γ point, dipole correction) then relaxed it for up to 12 steps, towards 0.12 eV/Å. Atoms tagged 0 stayed where the potentials put them, and those tagged 2 moved as one body. The undoped stacks' and crystalline oxides' values were calculated beforehand in the DFT code, with the same PAW files. A threshold shift is the vacuum step of a blank, which is the same stack with a layer of HfO₂, less this stack's.", "check_against_measurements": "This method missed its check: for six elements, differences between mean shifts were 0.32 V off, where 0.25 was allowed and predicting no change gives 0.44. That supports a large change's direction, and not its size. The other quantities are unchecked. No measured shift was compared for Bi. No measured shift was compared for Ca.", "limits": "There is no silicon channel, gate metal or fixed charge, and the layer was put at the interface by hand. The potentials have no explicit long-range electrostatics. PET-MAD's energies favour large dipoles more than r²SCAN's do, so it probably exaggerates differences between layers. The slab's free faces can set its gap. The melt's height is fixed by an assumed volume for each oxide, which the added thickness mostly repeats.", "note": "This is one small glass. Its step scatters from glass to glass by 0.6 to 1.2 V, depending on the layer, so only the mean of many is a prediction. A state's shares are as the DFT code divides it among the atoms, and another division would give other shares.", "zero_of_the_shifts": "The blank only adds HfO₂ to HfO₂, which should shift nothing, yet its vacuum step lies 0.26 ± 0.05 V from that of the stack with no layer, for an unknown cause. So the zero of these shifts is unsure by about that much, and those from the blank were mostly more negative than the measured ones.", "threshold_shift_of_all_cells_V": {"mean": -0.897, "standard_error": 0.081, "cells": 127, "mean_from_the_stack_with_no_layer": -0.626}, "r2SCAN": {"vacuum_step_hafnia_less_silica_eV": -1.105, "slab_gap_eV": 3.746, "highest_filled_state_shares": {"O": 0.8, "Si": 0.02, "Hf": 0.02, "Bi": 0.16, "Ca": 0.01}, "lowest_empty_state_shares": {"O": 0.45, "Si": 0.02, "Hf": 0.06, "Bi": 0.39, "Ca": 0.09}, "threshold_shift_V": -0.585, "largest_force_left_eV_per_angstrom": 0.334, "dopants": {"Bi": {"effective_coordination_number": 4.7, "oxygen_bond_angstrom": 2.28, "share_of_its_oxygens_on_Si": 0.38, "share_of_its_oxygens_on_Hf": 0.69}, "Ca": {"effective_coordination_number": 4.43, "oxygen_bond_angstrom": 2.344, "share_of_its_oxygens_on_Si": 0.71, "share_of_its_oxygens_on_Hf": 0.41}}, "Si_O_Si_bridges": 41, "oxygens_on_one_Si": 14, "O_O_bonds": 0}, "structure_from_the_learned_potentials": {"cell_angstrom": [10.5, 10.5, 29.0], "elements": "O O O O O O O O O Si O O Si Si O Si Si Si O O O O O O O Si O O O O O Si O O O O O O O O O O Si Si Si O Si O O O Si O O O Si Si O O Si Si Si O Si O Si Si O O Si O Si Si O Hf O O O O O O O Hf Hf O O O Hf Hf O Hf O O O Hf Hf O Hf O O O Hf O O O O O O Hf O O O O Hf O O Hf O Hf Hf O O O O Hf O Hf O O O O O Hf O Hf Hf O Hf Hf O Hf O Hf O O Bi O Bi O O O O Ca O Bi O Ca O Bi Ca Ca O O", "tags": "100100010010101110101101110110001101111000110010000000101110111110110000222121121221112121122211111112121211212221111122122112111222221221222122111111111111111111", "positions_angstrom": [[8.861, 2.092, 14.591], [7.977, 2.748, 6.875], [0.426, 9.484, 7.458], [4.51, 1.368, 14.159], [2.584, 2.646, 5.748], [4.185, 0.449, 6.209], [9.515, 9.741, 5.271], [1.353, 5.544, 9.764], [2.039, 4.202, 7.774], [7.746, 1.691, 8.071], [5.292, 1.719, 11.437], [6.371, 1.012, 7.614], [2.457, 0.621, 9.499], [0.568, 9.525, 5.831], [2.669, 1.851, 10.562], [5.243, 4.863, 9.61], [9.804, 6.891, 15.833], [9.56, 9.828, 8.245], [6.432, 10.303, 10.214], [1.297, 8.131, 5.334], [8.878, 6.077, 10.065], [3.732, 10.184, 9.853], [8.597, 4.931, 5.634], [8.335, 9.472, 14.157], [7.447, 2.125, 9.637], [10.405, 1.721, 14.994], [0.085, 3.268, 6.246], [10.331, 9.45, 12.388], [5.754, 5.592, 10.992], [8.351, 9.051, 7.49], [9.152, 0.88, 8.075], [5.559, 10.349, 6.867], [6.63, 3.994, 13.903], [9.431, 9.418, 9.797], [2.138, 6.81, 7.51], [1.237, 10.274, 10.19], [0.519, 7.65, 10.716], [3.496, 3.457, 12.431], [1.065, 2.527, 14.227], [9.245, 4.48, 8.218], [2.243, 1.184, 7.9], [7.773, 6.522, 7.585], [0.036, 6.108, 10.6], [5.358, 7.034, 11.702], [9.147, 3.828, 6.71], [1.614, 5.299, 5.451], [3.991, 2.643, 11.147], [8.038, 7.598, 5.248], [1.598, 0.23, 5.498], [6.657, 4.666, 8.845], [1.607, 3.85, 6.256], [4.051, 5.562, 8.768], [10.165, 6.702, 6.614], [6.602, 9.758, 5.727], [6.75, 1.253, 10.855], [1.216, 6.734, 6.174], [10.467, 1.77, 16.6], [3.849, 6.959, 12.208], [5.171, 9.462, 9.687], [2.69, 1.112, 6.331], [3.204, 7.504, 13.622], [0.393, 5.721, 16.116], [0.163, 9.21, 10.829], [5.35, 8.056, 10.445], [9.935, 9.365, 13.983], [8.066, 5.465, 8.765], [4.544, 3.467, 9.882], [7.712, 1.175, 12.13], [8.619, 6.443, 6.212], [5.19, 9.317, 8.099], [2.451, 5.576, 8.522], [8.099, 9.102, 5.878], [5.599, 4.013, 21.934], [4.129, 7.514, 23.322], [2.833, 2.266, 23.697], [7.028, 5.714, 20.099], [5.276, 9.263, 23.747], [9.463, 9.352, 19.358], [10.429, 8.118, 14.925], [8.128, 4.015, 21.744], [9.528, 5.91, 19.763], [6.715, 5.763, 22.225], [1.465, 2.266, 22.222], [1.761, 2.396, 20.106], [1.729, 5.747, 20.052], [6.098, 5.748, 16.26], [1.466, 9.265, 22.22], [6.397, 7.399, 15.096], [0.027, 2.263, 23.748], [3.225, 0.519, 19.596], [1.843, 7.327, 17.985], [2.834, 9.268, 23.694], [2.832, 5.769, 23.696], [4.129, 0.513, 23.324], [8.428, 4.022, 19.648], [6.214, 8.986, 16.183], [3.182, 4.04, 19.629], [7.108, 4.039, 18.165], [1.8, 0.708, 18.193], [4.59, 0.541, 17.986], [5.77, 9.277, 18.151], [2.879, 7.515, 21.737], [4.277, 9.223, 19.692], [5.274, 5.762, 23.747], [1.735, 9.191, 19.962], [8.083, 5.766, 23.701], [7.002, 2.282, 20.056], [5.73, 2.254, 18.274], [0.349, 4.016, 21.935], [6.984, 9.28, 20.085], [0.35, 7.516, 21.934], [0.027, 9.265, 23.747], [9.38, 7.515, 23.327], [1.863, 4.115, 18.019], [9.793, 4.052, 18.129], [5.755, 5.766, 18.408], [6.469, 7.18, 12.888], [0.632, 2.456, 18.332], [4.128, 4.012, 23.325], [8.129, 0.515, 21.743], [9.548, 2.038, 19.562], [8.085, 2.267, 23.702], [8.13, 7.514, 21.743], [0.459, 5.722, 18.292], [4.301, 5.78, 19.911], [6.716, 2.265, 22.227], [4.466, 7.375, 17.92], [7.103, 0.517, 18.074], [6.115, 2.586, 16.203], [2.879, 0.515, 21.738], [5.601, 0.515, 21.935], [9.382, 0.513, 23.326], [0.35, 0.515, 21.931], [1.464, 5.766, 22.221], [3.162, 7.488, 19.592], [5.276, 2.264, 23.752], [6.717, 9.264, 22.224], [8.239, 0.502, 19.676], [5.603, 7.514, 21.934], [9.379, 4.014, 23.329], [8.084, 9.267, 23.7], [8.362, 7.57, 19.603], [2.876, 4.015, 21.74], [0.026, 5.765, 23.75], [7.663, 4.06, 15.867], [2.265, 6.299, 14.15], [4.641, 3.324, 14.599], [4.29, 2.271, 19.808], [8.415, 6.485, 15.038], [10.294, 5.336, 11.983], [9.597, 7.302, 17.462], [2.482, 0.619, 13.514], [2.648, 8.976, 13.475], [0.682, 9.296, 18.009], [4.425, 7.414, 14.75], [1.506, 4.476, 13.182], [6.982, 7.496, 18.244], [7.153, 0.8, 14.152], [7.945, 5.377, 12.532], [3.04, 6.285, 16.259], [4.559, 4.06, 18.042], [0.257, 0.146, 14.583]]}, "structure_after_r2SCAN": {"cell_angstrom": [10.5, 10.5, 29.0], "elements": "O O O O O O O O O Si O O Si Si O Si Si Si O O O O O O O Si O O O O O Si O O O O O O O O O O Si Si Si O Si O O O Si O O O Si Si O O Si Si Si O Si O Si Si O O Si O Si Si O Hf O O O O O O O Hf Hf O O O Hf Hf O Hf O O O Hf Hf O Hf O O O Hf O O O O O O Hf O O O O Hf O O Hf O Hf Hf O O O O Hf O Hf O O O O O Hf O Hf Hf O Hf Hf O Hf O Hf O O Bi O Bi O O O O Ca O Bi O Ca O Bi Ca Ca O O", "tags": "100100010010101110101101110110001101111000110010000000101110111110110000222121121221112121122211111112121211212221111122122112111222221221222122111111111111111111", "positions_angstrom": [[8.935, 2.42, 14.65], [7.977, 2.748, 6.875], [0.426, 9.484, 7.458], [4.81, 1.582, 14.129], [2.584, 2.646, 5.748], [4.185, 0.449, 6.209], [9.515, 9.741, 5.271], [1.375, 5.557, 9.768], [2.039, 4.202, 7.774], [7.746, 1.691, 8.071], [5.224, 1.708, 11.39], [6.371, 1.012, 7.614], [2.467, 0.622, 9.482], [0.568, 9.525, 5.831], [2.63, 1.859, 10.539], [5.235, 4.87, 9.607], [10.002, 7.097, 15.457], [9.56, 9.828, 8.245], [6.438, 10.307, 10.261], [1.297, 8.131, 5.334], [8.92, 6.048, 10.076], [3.743, 10.192, 9.858], [8.597, 4.931, 5.634], [8.286, 9.405, 14.04], [7.437, 2.112, 9.648], [10.376, 1.822, 15.108], [0.085, 3.268, 6.246], [10.271, 9.638, 12.24], [5.693, 5.598, 11.001], [8.351, 9.051, 7.49], [9.152, 0.88, 8.075], [5.559, 10.349, 6.867], [6.721, 4.197, 13.592], [9.409, 9.359, 9.763], [2.138, 6.81, 7.51], [1.22, 10.269, 10.065], [0.552, 7.679, 10.74], [3.45, 3.382, 12.487], [1.168, 2.68, 14.645], [9.245, 4.48, 8.218], [2.243, 1.184, 7.9], [7.773, 6.522, 7.585], [0.104, 6.129, 10.632], [5.411, 7.13, 11.567], [9.147, 3.828, 6.71], [1.614, 5.299, 5.451], [3.938, 2.648, 11.13], [8.038, 7.598, 5.248], [1.598, 0.23, 5.498], [6.657, 4.666, 8.845], [1.607, 3.85, 6.256], [4.051, 5.562, 8.768], [10.165, 6.702, 6.614], [6.602, 9.758, 5.727], [6.728, 1.271, 10.898], [1.216, 6.734, 6.174], [10.334, 1.514, 16.723], [3.912, 7.297, 12.075], [5.193, 9.489, 9.672], [2.69, 1.112, 6.331], [3.36, 7.895, 13.503], [0.463, 5.81, 15.603], [0.174, 9.238, 10.755], [5.463, 8.003, 10.219], [9.879, 9.528, 13.795], [8.066, 5.465, 8.765], [4.516, 3.49, 9.894], [7.604, 1.267, 12.23], [8.619, 6.443, 6.212], [5.19, 9.317, 8.099], [2.451, 5.576, 8.522], [8.099, 9.102, 5.878], [6.003, 4.383, 21.488], [4.533, 7.884, 22.876], [3.238, 2.637, 23.251], [7.449, 6.127, 19.658], [5.68, 9.633, 23.301], [9.875, 9.709, 18.836], [10.628, 8.32, 14.594], [8.533, 4.385, 21.298], [9.946, 6.22, 19.316], [7.12, 6.133, 21.779], [1.869, 2.636, 21.776], [2.133, 2.718, 19.656], [2.107, 6.083, 19.603], [6.236, 6.186, 15.878], [1.87, 9.635, 21.773], [6.71, 7.881, 14.75], [0.431, 2.633, 23.302], [3.589, 0.889, 19.164], [2.242, 7.58, 17.506], [3.239, 9.638, 23.248], [3.237, 6.139, 23.25], [4.533, 0.883, 22.878], [8.838, 4.366, 19.223], [6.417, 9.516, 15.84], [3.547, 4.422, 19.185], [7.467, 4.422, 17.761], [2.223, 1.068, 17.68], [4.966, 0.916, 17.627], [6.126, 9.661, 17.838], [3.283, 7.885, 21.291], [4.651, 9.618, 19.364], [5.678, 6.133, 23.301], [2.112, 9.569, 19.47], [8.488, 6.136, 23.255], [7.405, 2.655, 19.634], [6.099, 2.621, 17.948], [0.753, 4.386, 21.489], [7.424, 9.646, 19.634], [0.754, 7.886, 21.488], [0.432, 9.635, 23.301], [9.784, 7.885, 22.881], [2.217, 4.401, 17.573], [10.16, 4.321, 17.668], [6.156, 6.16, 18.031], [6.594, 7.329, 12.661], [0.98, 2.739, 17.959], [4.532, 4.383, 22.879], [8.533, 0.885, 21.296], [9.955, 2.465, 19.305], [8.49, 2.637, 23.256], [8.535, 7.884, 21.297], [0.851, 6.011, 17.828], [4.673, 6.162, 19.487], [7.121, 2.635, 21.781], [4.89, 7.842, 17.611], [7.468, 0.93, 17.679], [6.384, 2.887, 15.888], [3.283, 0.885, 21.292], [6.005, 0.885, 21.489], [9.786, 0.884, 22.88], [0.754, 0.885, 21.485], [1.868, 6.137, 21.775], [3.508, 7.873, 19.162], [5.68, 2.634, 23.306], [7.121, 9.635, 21.778], [8.692, 0.873, 19.209], [6.007, 7.884, 21.488], [9.783, 4.384, 22.882], [8.489, 9.637, 23.254], [8.78, 7.907, 19.132], [3.281, 4.385, 21.294], [0.43, 6.135, 23.303], [7.928, 4.358, 15.477], [2.605, 6.608, 14.147], [4.816, 3.616, 14.374], [4.654, 2.664, 19.419], [8.58, 6.743, 14.727], [10.381, 5.428, 12.055], [9.968, 7.545, 17.072], [2.614, 0.951, 13.602], [2.678, 9.318, 13.359], [1.075, 9.668, 17.473], [4.706, 7.998, 14.463], [1.397, 4.792, 13.658], [7.408, 7.874, 17.748], [7.026, 0.988, 14.335], [8.022, 5.557, 12.307], [3.812, 6.549, 15.997], [4.913, 4.474, 17.625], [0.1, 0.354, 14.417]]}, "run_times": ["melt and quench of 2 cells with the learned potential PET-MAD, 64 runs (162 atoms): 3,067 to 6,773 s each on 4 vCPUs (AMD EPYC, Intel Xeon).", "r²SCAN relaxation, 128 runs (162 atoms): 112 to 903 s each on 16 vCPUs (AMD EPYC, Intel Xeon).", "HSE06 single point, 4 runs (162 atoms): 463 to 796 s each on 16 vCPUs (AMD EPYC)."]}